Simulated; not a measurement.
{"formula": "Cr(N2H5)2(SO4)2", "space_group": "P-1", "property": "refractive index and optical absorption", "method": {"name": "r²SCAN+rVV10 by independent particles, moved to HSE06's gap, without excitons, local fields, phonons or spin–orbit coupling", "program": "dft", "known_error": "We have no test on magnets, and in our tests on 54 other crystals with direct gaps over 1.2 eV, it missed the refractive index measured below the gap by 3% on average."}, "notes": ["The onsets share the error of HSE06's gap. In our tests on 44 magnetic insulators of 3d metals, HSE06 missed the measured gap, mostly an edge of absorption, by 0.7 eV on average, and was usually too wide.", "The remaining notes are on the crystal's structure and ground state.", "Without a U, the gap in r²SCAN+rVV10 of a compound with moments on an open d shell can be several times too narrow.", "r²SCAN+rVV10 can choose the wrong magnetic order, or give one to a crystal that really has none."], "caution": "Some of these results are doubtful; see the notes after them.", "structure": {"cell": {"a": 5.473, "b": 5.623, "c": 7.176, "alpha": 92.65, "beta": 103.06, "gamma": 97.25}, "sites": [["Cr", "1a", 0, 0, 0], ["N", "2i", 0.0738, 0.8249, 0.2579], ["N", "2i", 0.2769, 0.6803, 0.279], ["H", "2i", 0.083, 0.2872, 0.7256], ["H", "2i", 0.1238, 0.9413, 0.3784], ["H", "2i", 0.2456, 0.5574, 0.1632], ["H", "2i", 0.2929, 0.5936, 0.4053], ["H", "2i", 0.4442, 0.7954, 0.2866], ["S", "2i", 0.3412, 0.7417, 0.7731], ["O", "2i", 0.1307, 0.7241, 0.8782], ["O", "2i", 0.2938, 0.5212, 0.6413], ["O", "2i", 0.3283, 0.9553, 0.6603], ["O", "2i", 0.4131, 0.2443, 0.0887]], "relaxed_in": "r²SCAN+rVV10", "starting_structure": "a measured one from the Crystallography Open Database"}, "values": {"refractive_index_at_long_wavelengths": 1.6, "electronic_permittivity": 2.56, "refractive_index_at_589_nm": 1.61, "refractive_index_at_589_nm_by_polarisation": {"at 21° from c": 1.6, "at 31° from b": 1.61, "at 25° from a": 1.62}, "birefringence_at_long_wavelengths": 0.02, "birefringence_at_589_nm": 0.021, "abbe_number": 83, "onset_of_direct_absorption_at_1_per_μm_eV": 5.7, "onset_above_band_gap_eV": 1.33, "onset_of_direct_absorption_at_10_per_μm_eV": 6.05, "direct_absorption_at_589_nm_per_μm": 0, "efficiency_of_an_ideal_solar_cell_0.5_μm_thick_by_direct_absorption_percent": 0.0}, "ground_state": {"method": "r²SCAN+rVV10", "program": "dft", "energy_above_hull_meV_per_atom": 143, "magnetic_order": "antiferromagnetic"}, "notes_on_the_results": {"notes": ["Every transition is moved up by 2.48 eV, which makes the least direct gap 4.39 eV, as in HSE06. That is also its band gap, to within 0.02 eV.", "The transition across r²SCAN+rVV10's least direct gap is forbidden or nearly so: its Kane energy 2|p|²/m is under 0.01 eV. No transition at that point up to 3.0 eV higher has a mean Kane energy of 1 eV.", "Direct absorption that is under 1 per μm, but can still matter in a thick piece, begins at the least direct gap of 4.39 eV.", "Some polarisation reaches 1 per μm at 5.34 eV, but from 5.43 to 5.60 eV none does, and only at 7.69 eV do they all. The first polarisation lies at 41° from a and the last at 27° from c, 64° apart. In between, the strongest absorption falls back to 0.09 per μm, at 5.47 eV.", "Up to 11 eV, the mean ε₂, smoothed, has peaks of 0.22 at 6.1 eV, 0.64 at 8.2 eV and 1.2 at 9.6 eV.", "The shift exceeds the gap that it corrects, so the strength of the absorption near the edge is uncertain. Where that absorption is strong, the index is uncertain too, even at long wavelengths. In a magnet one shift for all transitions is crude, and those within an ion's own shell, which colour many such crystals, are missing. Local fields would lower the index and the absorption most for light polarised perpendicular to its chains.", "A weaker band lies below the main absorption, and the onset at 1 per μm may be either's."]}, "run_times": {"this_property": ["HSE06 single point with band energies (50 atoms, 3×3×3 k-mesh, bands at 7 k-points, spin-polarised): 79 s on 32 vCPUs (AMD EPYC).", "r²SCAN+rVV10 single point with independent-particle optics, 2 runs (50 atoms, 100 k-points, spin-polarised): 83 s (1 k-point for the optics, 73 empty bands) and 37 min (121 empty bands) on 16 vCPUs (AMD EPYC).", "Together these used 11 vCPU-hours."]}}